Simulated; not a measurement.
{"formula": "BaAgSn2Se6", "space_group": "C2/c", "property": "Bader charges", "method": {"name": "r²SCAN+rVV10, with Bader's analysis of the density", "program": "our DFT code", "known_error": "In our tests on over 100 crystals, our DFT code's and VASP's mean charges of an element differed by 0.01 e in the median, and by about 0.3 e at most, in perchlorates, where our DFT code's match a calculation with all the electrons."}, "notes": ["Sites are numbered by element in the order of the structure's list, and are given only where an element's atoms differ by 0.05 e or more.", "A Bader charge is not an oxidation state: in a salt it's usually smaller, and in an alloy it also counts how the atoms share the space.", "Our own script averages the atoms' charges, and gives any maximum of the density on a bond between two like atoms of a non-metal or metalloid to those atoms.", "Electrons between the atoms, as in an electride, count as an atom's unless the density has a maximum there.", "The values leave out spin–orbit coupling.", "The remaining notes are on the crystal's structure and ground state.", "r²SCAN+rVV10 puts Cu's and Ag's filled d levels too high, so such a compound's gap is typically 0.6 to 1.1 eV too narrow, and can close."], "structure": {"cell": {"a": 14.698, "b": 12.214, "c": 7.096, "beta": 113.2}, "sites": [["Ag", "4e", 0, 0.1091, 0.25], ["Ba", "4e", 0, 0.6951, 0.25], ["Sn", "8f", 0.2278, 0.3933, 0.3704], ["Se", "8f", 0.1008, 0.0769, 0.6296], ["Se", "8f", 0.1215, 0.4797, 0.5402], ["Se", "8f", 0.1606, 0.2088, 0.2154]], "relaxed_in": "r²SCAN+rVV10", "starting_structure": "a calculated one from the Alexandria database"}, "values": {"mean_charges_e": {"Ag": 0.41, "Ba": 1.52, "Sn": 1.3, "Se": -0.75}, "charges_of_unlike_sites_e": {"Se1": -0.62, "Se2": -0.85, "Se3": -0.79}, "mean_basin_volumes_Å3": {"Ag": 19.6, "Ba": 29.1, "Sn": 19.8, "Se": 34.1}}, "ground_state": {"method": "r²SCAN+rVV10", "program": "our DFT code", "energy_above_hull_meV_per_atom": 100, "magnetic_order": "none"}, "run_times": {"this_property": ["Our DFT code, r²SCAN+rVV10 single point with Bader charges (20 atoms, 168 k-points): 77 s on 16 vCPUs (Intel Xeon)."]}}